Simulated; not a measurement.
{"formula": "GeO2", "space_group": "P4_2/mnm", "property": "quasiparticle band gap", "method": {"name": "G₀W₀ from r²SCAN, without phonons or spin–orbit coupling, but for the values that name the coupling", "program": "dft", "known_error": "In our tests on 25 oxides such as SnO₂, CaO and LaAlO₃, G₀W₀ from r²SCAN missed 12 measured band gaps by 0.4 eV on average, either way, and lay 0.3 above 13 edges of absorption."}, "notes": ["For the gap with spin–orbit coupling, each band edge is moved as the coupling moves it in r²SCAN.", "Excitons absorb light below this gap: by some tens of meV in a covalent semiconductor, by up to several tenths of an eV in an oxide, and by 1 to 4 eV where molecular ions or separate groups, such as NO₂⁻ or VO₄³⁻, hold them.", "The DFT code gives the quasiparticle levels, and our own scripts extrapolate them in plane waves and k-points and interpolate them onto a denser mesh of k-points."], "values": {"band_gap_eV": 4.4, "gap_type": "direct", "valence_top_at": "Γ", "conduction_bottom_at": "Γ", "least_direct_gap_eV": 4.4, "numerical_error_eV": 0.06, "quasiparticle_weight_at_valence_top": 0.79, "quasiparticle_weight_at_conduction_bottom": 0.84, "gap_between_the_same_states_in_r²SCAN_eV": 2.51, "gap_between_the_same_states_with_bare_exchange_eV": 12.8, "band_gap_with_spin_orbit_eV": 4.4, "least_direct_gap_with_spin_orbit_eV": 4.4}, "measured": ["The measured band gap is 4.68 eV, at 10 K, by optical absorption, taken here to be of the form with space group P4_2/mnm (quoted by Niedermeier et al., arXiv:2011.08928, 2020).", "A measured gap includes the effects of vibrations and of spin–orbit coupling, which usually narrow it, and an optical one is lower again by the exciton's binding. Where the gap is indirect, a value that isn't said to be direct or indirect may be the lowest direct gap.", "Measured: band gap 4.68 eV (rutile, 10 K, optical absorption).", "Measured: band gap 4.68 eV (rutile).", "Measured: band gap 4.6 eV (rutile).", "Measured: band gap 4.6 eV (rutile, single crystal, spectroscopic ellipsometry)."], "structure": {"cell": {"a": 4.411, "c": 2.87}, "sites": [["Ge", "2a", 0, 0, 0], ["O", "4f", 0.306, 0.306, 0]], "relaxed_in": "r²SCAN", "starting_structure": "a measured one from the Crystallography Open Database"}, "ground_state": {"method": "r²SCAN", "program": "dft", "energy_above_hull_meV_per_atom": 0, "band_gap_eV": 2.51, "magnetic_order": "none"}, "notes_on_the_results": {"notes": ["On 175 k-points, with the screening and the empty bands cut off at 100 eV, G₀W₀'s gap is an unconverged 4.15 eV. Extrapolating the mesh, from 54 and 175 points, changes that by −0.01 eV. Extrapolating the basis, by runs with harder PAW files and cutoffs of up to 400 eV on a coarser mesh, and by a remainder that is fitted to higher cutoffs in small cells, changes it by +0.26 eV. The numerical error is about ±0.06 eV, mostly from the basis.", "Spin–orbit coupling changes r²SCAN's gap by under 0.02 eV."]}, "run_times": {"this_property": ["G₀W₀@r²SCAN quasiparticle energies with their ground state, 6 runs (6 atoms): from 9 s (8 k-points, 153 bands, 100 eV screening cutoff) to 5.1 min (8 k-points, 1,040 bands, 400 eV screening cutoff) on 4 vCPUs, summing to 9.2 min.", "r²SCAN single point with band energies (6 atoms, 160 k-points, bands at 34 k-points): 2 s on 4 vCPUs (AMD EPYC).", "r²SCAN+SOC single point with band energies (6 atoms, 160 k-points, with a search for the band edges): 11 s on 16 vCPUs (AMD EPYC).", "Together these used 40 vCPU-minutes."]}}